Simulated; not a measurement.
{"material": "amorphous SiO₂/largely crystalline HfO₂ with an oxide layer of 75% W and 25% Na", "family": "dipole layers between amorphous silica and largely crystalline hafnia", "design": {"dopant": "W", "codopant": "Na", "share": 25}, "added_cations_1e14_per_cm2": {"Na": 1.81, "W": 5.44}, "method": "Learned potentials made this structure. NEP89 quenched the two films, and PET-MAD relaxed them, and then, with every mass set to 25 u, melted the middle of the stack at 5000 K, held it at 3200 K for 4.5 ps, cooled it to 1400 K in 9 ps and then to 100 K, and relaxed it. r²SCAN at 500 eV (PAW, Γ point, dipole correction) then relaxed it for up to 12 steps, towards 0.12 eV/Å. Atoms tagged 0 stayed where the potentials put them, and those tagged 2 moved as one body. The undoped stacks' and crystalline oxides' values were calculated beforehand in the DFT code, with the same PAW files. A threshold shift is the vacuum step of a blank, which is the same stack with a layer of HfO₂, less this stack's.", "check_against_measurements": "This method missed its check: for six elements, differences between mean shifts were 0.32 V off, where 0.25 was allowed and predicting no change gives 0.44. That supports a large change's direction, and not its size. The other quantities are unchecked. No measured shift was compared for Na. No measured shift was compared for W.", "limits": "There is no silicon channel, gate metal or fixed charge, and the layer was put at the interface by hand. The potentials have no explicit long-range electrostatics. PET-MAD's energies favour large dipoles more than r²SCAN's do, so it probably exaggerates differences between layers. The slab's free faces can set its gap. The melt's height is fixed by an assumed volume for each oxide, which the added thickness mostly repeats.", "note": "This is one small glass. Its step scatters from glass to glass by 0.6 to 1.2 V, depending on the layer, so only the mean of many is a prediction. A state's shares are as the DFT code divides it among the atoms, and another division would give other shares.", "zero_of_the_shifts": "The blank only adds HfO₂ to HfO₂, which should shift nothing, yet its vacuum step lies 0.26 ± 0.05 V from that of the stack with no layer, for an unknown cause. So the zero of these shifts is unsure by about that much, and those from the blank were mostly more negative than the measured ones.", "threshold_shift_of_all_cells_V": {"mean": -0.614, "standard_error": 0.08, "cells": 126, "mean_from_the_stack_with_no_layer": -0.355}, "r2SCAN": {"vacuum_step_hafnia_less_silica_eV": -0.599, "slab_gap_eV": 2.991, "highest_filled_state_shares": {"O": 0.96, "Si": 0.0, "Hf": 0.04, "Na": 0.0, "W": 0.0}, "lowest_empty_state_shares": {"O": 0.41, "Si": 0.01, "Hf": 0.03, "Na": 0.0, "W": 0.56}, "threshold_shift_V": -0.317, "largest_force_left_eV_per_angstrom": 0.093, "dopants": {"Na": {"effective_coordination_number": 4.39, "oxygen_bond_angstrom": 2.412, "share_of_its_oxygens_on_Si": 0.2, "share_of_its_oxygens_on_Hf": 0.5}, "W": {"effective_coordination_number": 4.43, "oxygen_bond_angstrom": 1.828, "share_of_its_oxygens_on_Si": 0.25, "share_of_its_oxygens_on_Hf": 0.33}}, "Si_O_Si_bridges": 45, "oxygens_on_one_Si": 6, "O_O_bonds": 0}, "structure_from_the_learned_potentials": {"cell_angstrom": [10.5, 10.5, 31.0], "elements": "O O O O O O O O O O Si O O Si O Si O Si Si Si O O Si O Si Si O O O O O O O O O Si Si Si Si O O O O Si Si Si Si O O O O O O Si O Si Si Si O Si Si O O O Si O O O O O O O O O Hf O O Hf O O O O Hf Hf O Hf Hf O O O O O O O Hf Hf Hf O O O Hf O O O O Hf O O O O O Hf Hf O O O O Hf O O O Hf Hf O O Hf Hf O O O Hf O Hf O O Hf Hf O Hf O Hf O O O O Na O O O W O O W O Na O O O W O O W O O O O W O O W O", "tags": "111111010110011001101100110001111110100000001100101011010100010101000000212212122222111121121111122112211112221212222211212122112222211111212211111111111111111111111111111", "positions_angstrom": [[9.243, 4.214, 16.748], [6.002, 6.449, 13.178], [8.812, 9.502, 10.836], [0.814, 10.256, 11.068], [2.585, 6.14, 13.314], [4.559, 5.183, 14.872], [4.453, 9.65, 7.211], [10.339, 8.494, 12.719], [8.537, 1.467, 6.762], [9.004, 6.732, 11.276], [2.996, 5.139, 14.54], [7.376, 3.233, 5.449], [0.946, 4.693, 7.451], [2.878, 0.087, 13.86], [5.804, 0.247, 11.134], [6.876, 3.673, 9.372], [5.668, 2.308, 6.974], [5.562, 0.155, 12.741], [1.003, 3.668, 10.769], [7.638, 4.477, 6.49], [7.496, 4.745, 10.405], [7.001, 2.108, 9.803], [7.037, 1.801, 6.234], [3.736, 7.984, 9.27], [1.41, 2.674, 13.654], [10.065, 10.138, 9.999], [4.227, 7.091, 6.863], [0.634, 2.072, 7.042], [2.06, 8.692, 7.344], [1.785, 7.604, 11.254], [2.62, 3.652, 14.035], [4.078, 6.246, 11.088], [4.24, 6.796, 17.929], [1.142, 2.704, 12.064], [2.36, 9.333, 13.017], [10.15, 5.696, 7.474], [8.981, 8.236, 11.876], [1.544, 3.213, 7.78], [5.978, 0.838, 9.621], [6.539, 0.26, 5.857], [0.088, 8.867, 9.176], [5.784, 6.479, 8.839], [7.687, 3.846, 7.988], [4.573, 2.698, 8.1], [6.218, 7.872, 12.528], [4.902, 7.13, 10.025], [0.469, 8.68, 7.594], [9.09, 5.178, 6.349], [6.011, 7.9, 10.923], [5.279, 3.87, 9.014], [5.341, 9.072, 13.159], [10.352, 9.984, 6.819], [1.884, 4.99, 10.989], [1.221, 8.941, 11.976], [9.738, 0.863, 8.949], [2.576, 6.254, 11.687], [5.798, 6.813, 7.232], [8.993, 5.36, 10.42], [4.536, 1.378, 9.056], [9.944, 0.983, 7.348], [3.575, 8.362, 7.681], [7.748, 8.325, 12.915], [6.461, 5.6, 6.403], [1.694, 1.145, 14.024], [6.073, 9.755, 7.074], [4.13, 0.806, 13.155], [9.519, 5.755, 8.968], [6.605, 8.215, 6.922], [3.15, 3.108, 7.439], [6.627, 10.364, 8.489], [1.504, 2.949, 9.368], [10.481, 7.232, 7.077], [4.625, 1.406, 23.734], [5.987, 3.042, 21.064], [1.123, 8.127, 25.123], [1.12, 9.381, 23.54], [3.15, 10.002, 15.354], [6.372, 5.542, 24.023], [1.486, 6.584, 18.977], [1.125, 6.656, 23.736], [6.371, 4.168, 25.493], [8.119, 9.383, 23.54], [9.872, 5.544, 24.023], [4.624, 2.875, 25.125], [0.962, 2.905, 17.544], [4.631, 4.756, 21.262], [1.108, 9.907, 21.118], [8.903, 2.527, 21.389], [8.122, 6.658, 23.733], [4.658, 1.764, 19.028], [2.237, 5.475, 15.954], [1.126, 4.13, 23.543], [6.337, 0.52, 21.954], [4.752, 9.947, 20.185], [1.799, 3.002, 19.587], [1.157, 6.357, 21.07], [4.318, 8.65, 21.568], [2.874, 1.728, 25.551], [2.872, 4.169, 25.502], [5.505, 2.835, 14.589], [8.153, 0.809, 21.087], [9.868, 1.729, 25.55], [2.874, 6.979, 25.551], [6.501, 5.439, 21.949], [9.873, 0.069, 21.956], [6.325, 3.129, 18.908], [10.339, 8.06, 21.151], [6.372, 9.419, 25.498], [8.123, 1.411, 23.725], [4.623, 6.658, 23.732], [3.006, 0.166, 21.893], [9.87, 0.293, 24.024], [4.62, 1.404, 21.037], [6.371, 6.977, 25.55], [9.872, 6.979, 25.549], [4.628, 9.382, 23.538], [4.62, 4.13, 23.542], [2.872, 0.293, 24.023], [3.642, 9.995, 17.905], [3.356, 3.071, 20.931], [1.122, 1.406, 23.74], [6.176, 7.012, 19.502], [4.624, 8.127, 25.123], [8.092, 6.503, 19.982], [2.873, 9.42, 25.492], [8.122, 2.877, 25.119], [5.666, 10.407, 18.377], [8.525, 1.849, 15.374], [8.123, 4.135, 23.537], [6.377, 1.726, 25.548], [8.122, 8.128, 25.124], [9.871, 4.171, 25.494], [6.375, 0.29, 24.022], [6.622, 8.236, 21.21], [9.64, 5.709, 21.904], [8.151, 4.305, 21.27], [8.461, 7.546, 21.652], [1.036, 9.403, 18.683], [1.122, 2.879, 25.127], [7.068, 1.085, 19.319], [2.873, 5.541, 24.028], [9.867, 9.42, 25.496], [2.371, 8.202, 21.216], [8.067, 3.91, 19.337], [1.186, 1.171, 20.045], [9.629, 5.447, 18.567], [1.992, 7.858, 16.724], [9.058, 9.989, 19.633], [6.72, 0.692, 13.741], [2.691, 6.052, 17.706], [5.529, 4.956, 19.36], [5.568, 3.862, 12.14], [5.954, 4.592, 13.641], [0.739, 4.478, 20.232], [7.633, 9.251, 15.147], [9.956, 4.141, 10.865], [2.948, 4.434, 18.411], [7.617, 4.347, 14.054], [10.056, 2.756, 16.426], [6.357, 8.568, 18.31], [4.564, 6.852, 20.697], [6.712, 1.809, 15.43], [6.576, 2.86, 16.929], [0.846, 0.221, 16.592], [2.797, 5.541, 21.92], [0.235, 3.078, 14.716], [2.244, 9.587, 16.933], [9.098, 9.127, 16.998], [9.366, 1.416, 17.684], [9.921, 10.195, 18.077], [6.136, 0.329, 16.353]]}, "structure_after_r2SCAN": {"cell_angstrom": [10.5, 10.5, 31.0], "elements": "O O O O O O O O O O Si O O Si O Si O Si Si Si O O Si O Si Si O O O O O O O O O Si Si Si Si O O O O Si Si Si Si O O O O O O Si O Si Si Si O Si Si O O O Si O O O O O O O O O Hf O O Hf O O O O Hf Hf O Hf Hf O O O O O O O Hf Hf Hf O O O Hf O O O O Hf O O O O O Hf Hf O O O O Hf O O O Hf Hf O O Hf Hf O O O Hf O Hf O O Hf Hf O Hf O Hf O O O O Na O O O W O O W O Na O O O W O O W O O O O W O O W O", "tags": "111111010110011001101100110001111110100000001100101011010100010101000000212212122222111121121111122112211112221212222211212122112222211111212211111111111111111111111111111", "positions_angstrom": [[9.15, 4.385, 16.522], [6.184, 6.38, 13.158], [8.815, 9.495, 10.821], [0.804, 10.305, 11.057], [2.396, 6.164, 13.183], [4.44, 5.358, 14.696], [4.453, 9.65, 7.211], [10.369, 8.497, 12.691], [8.537, 1.467, 6.762], [9.006, 6.725, 11.284], [2.855, 5.26, 14.455], [7.376, 3.233, 5.449], [0.946, 4.693, 7.451], [2.857, 0.145, 13.79], [5.814, 0.192, 11.097], [6.876, 3.673, 9.372], [5.668, 2.308, 6.974], [5.563, 0.171, 12.703], [0.999, 3.726, 10.72], [7.638, 4.477, 6.49], [7.486, 4.743, 10.414], [6.996, 2.112, 9.813], [7.037, 1.801, 6.234], [3.736, 7.984, 9.27], [1.385, 2.738, 13.608], [10.065, 10.144, 9.993], [4.227, 7.091, 6.863], [0.634, 2.072, 7.042], [2.06, 8.692, 7.344], [1.784, 7.693, 11.14], [2.552, 3.727, 14.075], [4.056, 6.278, 11.1], [4.176, 7.051, 17.719], [1.225, 2.811, 12.014], [2.363, 9.346, 12.994], [10.15, 5.696, 7.474], [9.008, 8.239, 11.865], [1.544, 3.213, 7.78], [5.978, 0.838, 9.621], [6.539, 0.26, 5.857], [0.088, 8.867, 9.176], [5.784, 6.479, 8.839], [7.687, 3.846, 7.988], [4.573, 2.698, 8.1], [6.275, 7.861, 12.557], [4.907, 7.139, 10.034], [0.469, 8.68, 7.594], [9.09, 5.178, 6.349], [6.021, 7.876, 10.953], [5.279, 3.87, 9.014], [5.42, 9.086, 13.188], [10.352, 9.984, 6.819], [1.816, 5.106, 10.786], [1.231, 8.983, 11.942], [9.738, 0.863, 8.949], [2.508, 6.315, 11.573], [5.798, 6.813, 7.232], [8.986, 5.362, 10.418], [4.536, 1.378, 9.056], [9.944, 0.983, 7.348], [3.575, 8.362, 7.681], [7.795, 8.351, 12.917], [6.461, 5.6, 6.403], [1.669, 1.199, 13.909], [6.073, 9.755, 7.074], [4.107, 0.796, 13.031], [9.519, 5.755, 8.968], [6.605, 8.215, 6.922], [3.15, 3.108, 7.439], [6.627, 10.364, 8.489], [1.504, 2.949, 9.368], [10.481, 7.232, 7.077], [4.533, 1.738, 23.539], [5.893, 3.37, 20.873], [1.031, 8.459, 24.929], [1.028, 9.713, 23.346], [3.131, 10.156, 15.304], [6.28, 5.875, 23.828], [1.447, 6.896, 18.856], [1.033, 6.988, 23.541], [6.279, 4.5, 25.299], [8.027, 9.715, 23.346], [9.78, 5.876, 23.829], [4.532, 3.208, 24.93], [0.882, 3.156, 17.387], [4.536, 5.072, 21.056], [1.038, 10.198, 20.983], [8.79, 2.828, 21.192], [8.03, 6.991, 23.539], [4.588, 2.075, 18.839], [2.119, 5.706, 15.829], [1.034, 4.462, 23.349], [6.246, 0.854, 21.771], [4.691, 10.261, 20.031], [1.677, 3.288, 19.422], [1.065, 6.659, 20.912], [4.254, 8.938, 21.389], [2.782, 2.06, 25.356], [2.78, 4.501, 25.307], [5.144, 2.916, 14.517], [8.058, 1.105, 20.912], [9.776, 2.061, 25.356], [2.782, 7.312, 25.357], [6.412, 5.777, 21.746], [9.786, 0.391, 21.764], [6.244, 3.431, 18.714], [10.266, 8.366, 21.001], [6.28, 9.752, 25.304], [8.031, 1.743, 23.53], [4.531, 6.99, 23.537], [2.922, 0.491, 21.709], [9.778, 0.625, 23.83], [4.53, 1.718, 20.852], [6.279, 7.309, 25.356], [9.78, 7.311, 25.355], [4.536, 9.714, 23.344], [4.528, 4.463, 23.348], [2.78, 0.626, 23.829], [3.537, 10.268, 17.828], [3.258, 3.372, 20.74], [1.03, 1.738, 23.546], [6.087, 7.301, 19.296], [4.532, 8.459, 24.928], [8.015, 6.833, 19.76], [2.781, 9.752, 25.298], [8.03, 3.209, 24.925], [5.578, 10.694, 18.214], [8.487, 1.879, 15.388], [8.03, 4.467, 23.343], [6.285, 2.058, 25.353], [8.03, 8.46, 24.93], [9.779, 4.503, 25.3], [6.283, 0.623, 23.828], [6.518, 8.535, 21.017], [9.536, 6.019, 21.714], [8.053, 4.605, 21.084], [8.369, 7.854, 21.435], [0.95, 9.65, 18.612], [1.03, 3.211, 24.933], [6.981, 1.387, 19.146], [2.781, 5.873, 23.833], [9.775, 9.752, 25.301], [2.304, 8.502, 21.074], [7.98, 4.217, 19.148], [1.072, 1.445, 19.872], [9.525, 5.697, 18.345], [1.859, 8.099, 16.61], [8.882, 10.163, 19.506], [6.68, 0.888, 13.619], [2.604, 6.337, 17.562], [5.456, 5.253, 19.156], [5.301, 3.933, 12.048], [5.773, 4.548, 13.563], [0.631, 4.784, 20.04], [7.731, 9.665, 15.025], [9.934, 4.133, 10.858], [2.858, 4.724, 18.281], [7.355, 3.867, 14.052], [9.958, 2.904, 16.299], [6.253, 8.858, 18.108], [4.466, 7.154, 20.483], [6.642, 2.131, 15.253], [6.517, 3.22, 16.713], [0.776, 0.47, 16.488], [2.712, 5.848, 21.73], [0.14, 3.134, 14.568], [2.145, 9.826, 16.862], [9.07, 9.383, 16.871], [9.33, 1.672, 17.701], [9.832, 10.43, 18.014], [6.067, 0.684, 16.221]]}, "run_times": ["melt and quench of 2 cells with the learned potential PET-MAD, 64 runs (171 atoms): 2,325 to 6,696 s each on 4 vCPUs (AMD EPYC, Intel Xeon).", "r²SCAN relaxation, 127 runs (171 atoms): 141 to 1,203 s each on 16 vCPUs (AMD EPYC, Intel Xeon).", "HSE06 single point, 4 runs (171 atoms): 728 to 1,085 s each on 16 vCPUs (AMD EPYC, Intel Xeon)."]}